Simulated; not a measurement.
{"formula": "Y2O2Se", "space_group": "I4/mmm", "property": "band gap", "method": {"name": "HSE06, without phonons or spin–orbit coupling, but for the values that name the coupling", "program": "dft", "known_error": "In our tests on 150 semiconductors to which it gave 1 to 4 eV, HSE06 missed the measured gap by 0.3 eV on average, and was up to about 1 eV too narrow in ionic ones."}, "notes": ["HSE06's band edges were sought on its k-mesh, at points where the ground state's bands lie at or near their edges, and where its own levels pointed to a narrower gap. So a place that symmetry doesn't fix is usually taken from those bands, and is only rough.", "Coordinates of k are in the reciprocal axes of the conventional cell."], "values": {"band_gap_eV": 2.96, "gap_type": "indirect", "valence_top_at": "near k = (0.39, 0, 0)", "conduction_bottom_at": "zone-boundary point k = (0.5, 0.5, 0)", "least_direct_gap_eV": 3.46, "least_direct_gap_at": "Γ", "band_gap_with_spin_orbit_eV": 2.96}, "structure": {"cell": {"a": 3.82, "c": 12.079}, "sites": [["Y", "4e", 0, 0, 0.3429], ["O", "4d", 0, 0.5, 0.25], ["Se", "2a", 0, 0, 0]], "relaxed_in": "r²SCAN", "starting_structure": "a calculated one from the Alexandria database"}, "ground_state": {"method": "r²SCAN", "program": "dft", "energy_above_hull_meV_per_atom": 45, "band_gap_eV": 2.62, "magnetic_order": "none"}, "notes_on_the_results": {"notes": ["Spin–orbit coupling doesn't change the gap in r²SCAN on this structure, and so is taken not to change HSE06's.", "The remaining notes are on the crystal's structure and ground state.", "The crystal lies 45 meV per atom above another structure of this formula, one from the Materials Project in space group P-3m1."]}, "run_times": {"this_property": ["HSE06 single point with band energies (5 atoms, 147 k-points, bands at 5 k-points): 17 s on 16 vCPUs (AMD EPYC).", "r²SCAN+SOC single point with band energies (5 atoms, 100 k-points, with a search for the band edges over many further k-points): 8 s on 16 vCPUs (AMD EPYC).", "Together these used 6.7 vCPU-minutes.", "Of these, the runs added for a study of the band edges with spin–orbit coupling (methods run: r²SCAN+SOC) used 2.1 vCPU-minutes.", "A calculation may also rest on runs that weren't added for it."]}}